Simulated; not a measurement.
{"series": "Permittivity and gap: perovskite AZrO₃ with 2 Nb for Zr and 1 A vacancy in 8 formula units, in the lowest arrangement found, stress-free", "what_changes": "A", "about": "These values are gathered from the members' own records, and the series may have further members that aren't given here. A pair of members is compared in the methods that have both. The methods disagree on it if two put it in opposite orders, each by more than any stated margin, and it's otherwise too close to tell if one is within that margin. Signs are counted likewise. A percentage is null where the mean size is within the margin. Agreement between methods doesn't show that they're right.", "quantities": [{"quantity": "1000 over the mean static permittivity", "methods_and_checks": ["DFT in VASP at 0 K, in small ordered cells, from structures that the learned potential PET-MAD proposed. Each functional has its own relaxations. A ferroelectric cell's permittivity is that of one frozen domain. So a dopant or strain that makes it more polar can lower it here, and yet raise it at room temperature, by bringing the Curie point nearer. No such permittivity has a check against measurements. Of the checks against measurements that bear on such cells, r²SCAN+rVV10 passed 2 and missed 1, as the members' records say. It missed the check of changes with doping and alloying. A doped cell is one arrangement in one shape of cell, either of which can decide the sign of a change."], "members": [{"member": "Ba", "r²SCAN+rVV10": 13.0, "PBEsol": 10.2, "LDA": 12.9}, {"member": "Sr", "note": "By formal charges, its ions' shifts give a polarisation in µC/cm² of 4.7 in r²SCAN+rVV10, 5.3 in PBEsol and 5.3 in the LDA. Its own record lists a doubt.", "r²SCAN+rVV10": 18.6, "PBEsol": 17.1, "LDA": 21.5}], "agreement": {"margin": 0.4, "all methods": {"on_each_member's_sign": {"agree": 2, "disagree": 0}, "on_each_pair's_order": {"agree": 1, "disagree": 0}}, "PBEsol against r²SCAN+rVV10": {"on_each_member's_sign": {"agree": 2, "disagree": 0}, "on_each_pair's_order": {"agree": 1, "disagree": 0}, "mean_difference": -2.15, "mean_absolute_difference_as_percent_of_the_mean_size": 13.6, "mean_absolute_difference_in_changes_between_members_as_percent_of_their_mean_size": 23.2}, "LDA against r²SCAN+rVV10": {"on_each_member's_sign": {"agree": 2, "disagree": 0}, "on_each_pair's_order": {"agree": 1, "disagree": 0}, "mean_difference": 1.4, "mean_absolute_difference_as_percent_of_the_mean_size": 9.5, "mean_absolute_difference_in_changes_between_members_as_percent_of_their_mean_size": 53.6}}}, {"quantity": "the permittivity between fields of ±1 MV/cm along the most polarisable axis", "methods_and_checks": ["DFT in VASP at 0 K, in small ordered cells, from structures that the learned potential PET-MAD proposed. Each functional has its own relaxations. For such cells it has no check against measurements. A doped cell is one arrangement in one shape of cell, either of which can decide the sign of a change."], "members": [{"member": "Ba", "r²SCAN+rVV10": 73.0, "PBEsol": 89.2, "LDA": 74.3}, {"member": "Sr", "note": "Its own record lists a doubt.", "r²SCAN+rVV10": 54.1, "PBEsol": 59.2, "LDA": 47.1}], "agreement": {"margin": 2.2, "all methods": {"on_each_member's_sign": {"agree": 2, "disagree": 0}, "on_each_pair's_order": {"agree": 1, "disagree": 0}}, "PBEsol against r²SCAN+rVV10": {"on_each_member's_sign": {"agree": 2, "disagree": 0}, "on_each_pair's_order": {"agree": 1, "disagree": 0}, "mean_difference": 10.7, "mean_absolute_difference_as_percent_of_the_mean_size": 16.8, "mean_absolute_difference_in_changes_between_members_as_percent_of_their_mean_size": 58.7}, "LDA against r²SCAN+rVV10": {"on_each_member's_sign": {"agree": 2, "disagree": 0}, "on_each_pair's_order": {"agree": 1, "disagree": 0}, "mean_difference": -2.85, "mean_absolute_difference_as_percent_of_the_mean_size": 6.5, "mean_absolute_difference_in_changes_between_members_as_percent_of_their_mean_size": 43.9}}}, {"quantity": "the gap, in eV", "methods_and_checks": ["DFT in VASP at 0 K, in small ordered cells, from structures that the learned potential PET-MAD proposed. Each functional has its own relaxations, but for the hybrids and any G₀W₀, which are on the r²SCAN+rVV10 structures. Of the checks against measurements that bear on such cells, HSE06 passed 1 and missed none, as the members' records say. A doped cell is one arrangement in one shape of cell, either of which can decide the sign of a change."], "members": [{"member": "Ba", "r²SCAN+rVV10": 3.21, "PBEsol": 2.72, "LDA": 2.73, "HSE06": 4.21, "dielectric-dependent hybrid": 4.47}, {"member": "Sr", "note": "Its own record lists a doubt.", "r²SCAN+rVV10": 3.56, "PBEsol": 3.09, "LDA": 3.14, "HSE06": 4.6, "dielectric-dependent hybrid": 4.95}], "agreement": {"margin": 0.02, "all methods": {"on_each_member's_sign": {"agree": 2, "disagree": 0}, "on_each_pair's_order": {"agree": 1, "disagree": 0}}, "PBEsol against r²SCAN+rVV10": {"on_each_member's_sign": {"agree": 2, "disagree": 0}, "on_each_pair's_order": {"agree": 1, "disagree": 0}, "mean_difference": -0.48, "mean_absolute_difference_as_percent_of_the_mean_size": 14.2, "mean_absolute_difference_in_changes_between_members_as_percent_of_their_mean_size": 5.7}, "LDA against r²SCAN+rVV10": {"on_each_member's_sign": {"agree": 2, "disagree": 0}, "on_each_pair's_order": {"agree": 1, "disagree": 0}, "mean_difference": -0.45, "mean_absolute_difference_as_percent_of_the_mean_size": 13.3, "mean_absolute_difference_in_changes_between_members_as_percent_of_their_mean_size": 17.1}, "HSE06 against r²SCAN+rVV10": {"on_each_member's_sign": {"agree": 2, "disagree": 0}, "on_each_pair's_order": {"agree": 1, "disagree": 0}, "mean_difference": 1.02, "mean_absolute_difference_as_percent_of_the_mean_size": 30.1, "mean_absolute_difference_in_changes_between_members_as_percent_of_their_mean_size": 11.4}, "dielectric-dependent hybrid against r²SCAN+rVV10": {"on_each_member's_sign": {"agree": 2, "disagree": 0}, "on_each_pair's_order": {"agree": 1, "disagree": 0}, "mean_difference": 1.32, "mean_absolute_difference_as_percent_of_the_mean_size": 39.1, "mean_absolute_difference_in_changes_between_members_as_percent_of_their_mean_size": 37.1}}}]}